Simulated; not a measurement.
{"formula": "K2TiF6", "space_group": "P-3m1", "property": "large polarons", "method": {"name": "r²SCAN, by Fröhlich's model and Feynman's solution of it, from the band masses, the Born charges and the vibrations at Γ", "program": "dft", "known_error": "In our tests on six simple semiconductors and halides, the electrons' coupling lay within 20% of the value that follows from measurements in five (listed by Devreese, arXiv:cond-mat/0004497) and was half of it in CuCl (whose measured phonon we took from memory), and holes, edges of d or f bands and compounds of Pb, Bi or Po weren't tested."}, "notes": ["Masses are in electron masses, at the polar phonons' energy from each band edge, and α is the Fröhlich coupling. The model leaves out short-range forces, which can trap a carrier whatever its α.", "Here k is in the reciprocal vectors of the cell that is given.", "The remaining notes are on the crystal's structure and ground state.", "The gap of a halide in r²SCAN is typically 25 to 35% too narrow, by our tests."], "values": {"electron_frohlich_coupling": null, "electron_polaron_binding_meV": null, "electron_polaron_mass_m_e": null, "hole_frohlich_coupling": null, "hole_polaron_binding_meV": null, "hole_polaron_mass_m_e": null, "mean_longitudinal_polar_phonon_meV": 42}, "structure": {"cell": {"a": 5.7, "c": 4.603}, "sites": [["K", "2d", "1/3", "2/3", 0.2998], ["Ti", "1a", 0, 0, 0], ["F", "6i", 0.1576, 0.8424, 0.7735]], "relaxed_in": "r²SCAN", "starting_structure": "a measured one from the Crystallography Open Database"}, "ground_state": {"method": "r²SCAN", "program": "dft", "energy_above_hull_meV_per_atom": 0, "magnetic_order": "none"}, "notes_on_the_results": {"notes": ["ε∞ is 2.24 and ε₀ is 7.79, and 1/ε∞ − 1/ε₀, as a mean over directions, is 0.317. The longitudinal polar modes that screen most lie between 21 and 84 meV. One mean stands for them only roughly.", "Electrons, at Γ: the conductivity mass is 14, and α uses ⟨√m⟩² = 15. Summed over the polar modes, α is 23.10, and with a mean phonon of 42 meV the length √(ħ/2mω) is 2.5 Å. The polaron is bound by 2490 meV, and its mass is 78000. The polaron's binding and mass are unsure, since so strongly coupled a carrier may well trap itself and hop, which a large polaron's model doesn't describe. None of these numbers for the electrons counts as a value, since in r²SCAN another valley at L, or a flat stretch of the band, lies within 0.05 eV of their edge, and the model leaves that out.", "Holes, at a point near k = (0, 0.27, 0.32): the conductivity mass is 7.0, and α uses ⟨√m⟩² = 9.0. Summed over the polar modes, α is 17.97, and with a mean phonon of 42 meV the length √(ħ/2mω) is 3.2 Å. The polaron is bound by 1550 meV, and its mass is 27000. With the band's anisotropy, the coupling is taken to add to the polaron's mass as α = 21.51 would in a round band. By direction and band, the masses run from about 4.7 to 30 or more, so one mass stands for them only roughly. The polaron's binding and mass are unsure, since so strongly coupled a carrier may well trap itself and hop, which a large polaron's model doesn't describe. None of these numbers for the holes counts as a value, since in r²SCAN another valley at Γ, or a flat stretch of the band, lies within 0.05 eV of their edge, and the model leaves that out."]}, "run_times": {"this_property": ["r²SCAN DFPT Γ-point phonons, permittivity and Born charges with their ground state (9 atoms, 80 k-points, further k-points of its own for the field's response): 14 s on 16 vCPUs (AMD EPYC).", "r²SCAN single point with band energies, 8 runs (9 atoms, 80 k-points): from 5 s (bands at 1 k-point) to 10 s (bands at 56 k-points) on 4 vCPUs, summing to 57 s.", "r²SCAN single point with band energies (9 atoms, 80 k-points, bands at 204 k-points): 5 s on 16 vCPUs (AMD EPYC).", "Together these used 8.9 vCPU-minutes."]}}